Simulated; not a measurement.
{"formula": "CaScO(AsO4)", "space_group": "C2/c", "property": "surface energy and band edges", "of": {"face": "(1 0 0)", "termination": "O, with O at 0.37 Å and CaScOAs at 1.08 Å beneath it as cut"}, "method": {"name": "r²SCAN on a slab, with HSE06 for the band edges that are marked so", "program": "dft", "known_error": "In our tests on ten faces, ionisation energies were on average 0.4 eV off in HSE06 and 0.8 in r²SCAN, and up to 1.1 and 1.7 too low (MgO), and seven faces' affinities 0.3 and 0.4 eV off on average, and up to 0.9 and 1.2; the surface energy is untested."}, "notes": ["The cut breaks 6.1 Ca–O (2.48 Å) and 6.1 Sc–O (2.17 Å) bonds per nm², for the two new faces together.", "The slab is bare and stoichiometric. A learned potential (PET-OMat) chose its cut and starting positions, from which r²SCAN relaxed it, with its middle held. A reconstruction may have been missed.", "The remaining notes are on the crystal's structure and ground state.", "The gap in r²SCAN is typically 20 to 30% too narrow, by our tests."], "structure": {"cell": {"a": 6.837, "b": 9.097, "c": 7.242, "beta": 112.54}, "sites": [["Ca", "4e", 0, 0.3233, 0.25], ["Sc", "4a", 0, 0, 0], ["As", "4e", 0, 0.6745, 0.25], ["O", "4e", 0, 0.0846, 0.25], ["O", "8f", 0.1122, 0.2187, 0.6254], ["O", "8f", 0.1711, 0.4393, 0.9204]], "relaxed_in": "r²SCAN", "starting_structure": "a calculated one from the Alexandria database", "slab": {"atoms": 96, "thickness_A": 18.9, "surface_cell": {"a": 7.24, "b": 9.1, "gamma": 90.0}}}, "values": {"surface_energy_J_per_m2": 0.53, "ionisation_energy_eV": 6.74, "electron_affinity_eV": 3.06, "ionisation_energy_hse06_eV": 7.53, "electron_affinity_hse06_eV": 2.68, "gap_at_face_eV": 3.68, "tensile_surface_stress_averaged_over_directions_N_per_m": 1.9, "outer_atoms_move_out_from_slab_middle_A": {"O": -0.02}}, "ground_state": {"method": "r²SCAN", "program": "dft", "energy_above_hull_meV_per_atom": 24, "magnetic_order": "none"}, "run_times": {"this_property": ["The learned potential PET-OMat, first guess at the structure, which DFT may not use (16 atoms): 10 s on 4 vCPUs (AMD EPYC).", "The learned potential PET-OMat, screening and relaxations of candidate slabs, 3 runs (at most 128 atoms): from 3.1 min (1 face) to 14 min (14 faces) on 16 vCPUs, summing to 21 min.", "r²SCAN relaxation in a fixed cell, 6 runs (cell with vacuum): from 18 s (48 atoms, 9 k-points, 8 steps) to 96 s (96 atoms, 6 k-points, 6 steps) on 16 vCPUs, summing to 4.8 min.", "r²SCAN single point, 8 runs (cell with vacuum): from 9 s (64 atoms, 4 k-points) to 79 s (96 atoms, 8 k-points) on 16 vCPUs, summing to 4.2 min.", "r²SCAN single point, 4 runs: from 13 s (16 atoms, 60 k-points) to 27 s (32 atoms, 6 k-points, cell with vacuum) on 4 vCPUs (Intel Xeon), summing to 80 s.", "r²SCAN single point with band energies, 3 runs (cell with vacuum): from 42 s (96 atoms, 9 k-points, bands at 14 k-points) to 3.4 min (96 atoms, 8 k-points, bands at 22 k-points) on 16 vCPUs, summing to 5.5 min.", "r²SCAN single point with band energies, 2 runs (16 atoms, bands at 1 k-point): 11 s (24 k-points) and 13 s (45 k-points) on 4 vCPUs (Intel Xeon).", "HSE06 single point with band energies (16 atoms, 24 k-points, bands at 1 k-point): 10 s on 16 vCPUs (Intel Xeon).", "HSE06 single point, 3 runs (cell with vacuum): from 48 s (64 atoms, 4 k-points) to 87 s (64 atoms, 6 k-points) on 16 vCPUs, summing to 3.6 min.", "Together these used 11 vCPU-hours.", "These runs were for 3 cuts of its faces together."]}}